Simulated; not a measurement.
{"formula": "Sr3Al3Ge2SbO14", "space_group": "P321", "property": "elastic stiffness", "method": {"name": "r²SCAN, from the stresses under strains of about 1% with the atoms relaxed, at 0 K", "program": "dft", "known_error": "In our tests of r²SCAN on semiconductors and insulators without moments, the bulk modulus was typically 6% from the measured one (167 crystals), and the shear modulus 4%, mostly too high (57)."}, "notes": ["The constants are the independent ones, in Voigt's notation, with x along a and y in the plane of a and b.", "The first three moduli are a polycrystal's, as Hill's means of Reuss's and Voigt's bounds, and they give the sound speeds and the Debye temperature. The hydrostatic bulk modulus is a single crystal's, in the limit of zero pressure. The minimum conductivity is Cahill's estimate of what vibrations alone would carry in the same solid fully disordered, at high temperature, and isn't the crystal's.", "An elastically stable crystal can still have unstable vibrations.", "The values leave out spin–orbit coupling.", "The remaining notes are on the crystal's structure and ground state.", "The gap in r²SCAN is typically 20 to 30% too narrow, by our tests."], "structure": {"cell": {"a": 8.311, "c": 5.051}, "sites": [["Sr", "3e", 0.4259, 0, 0], ["Al", "3f", 0.7512, 0, 0.5], ["Ge", "2d", "1/3", "2/3", 0.4771], ["Sb", "1a", 0, 0, 0], ["O", "2d", "1/3", "2/3", 0.8167], ["O", "6g", 0.0968, 0.2195, 0.7633], ["O", "6g", 0.1586, 0.6998, 0.334]], "relaxed_in": "r²SCAN", "starting_structure": "a calculated one from the Materials Cloud three-dimensional crystals database, as copied in the data set Massive Atomic Diversity"}, "values": {"bulk_modulus_GPa": 109, "shear_modulus_GPa": 51.6, "young_modulus_GPa": 134, "poisson_ratio": 0.3, "elastically_stable": true, "elastic_constants_GPa": {"C11": 161, "C12": 74.2, "C13": 77.9, "C33": 211, "C44": 60.3, "C14": -8.8}, "density_g_per_cm3": 4.59, "hydrostatic_bulk_modulus_GPa": 108, "bulk_modulus_bounds_GPa": [108, 110], "shear_modulus_bounds_GPa": [50.2, 52.9], "universal_anisotropy_index": 0.28, "bulk_over_shear_modulus": 2.12, "young_moduli_along_x_y_z_GPa": [114, 114, 159], "linear_compressibilities_along_x_y_z_per_TPa": [3.55, 3.55, 2.12], "longitudinal_sound_speed_km_per_s": 6.23, "transverse_sound_speed_km_per_s": 3.35, "mean_sound_speed_km_per_s": 3.74, "debye_temperature_K": 472, "minimum_lattice_thermal_conductivity_W_per_m_K": 1.3}, "ground_state": {"method": "r²SCAN", "program": "dft", "energy_above_hull_meV_per_atom": 0, "magnetic_order": "none"}, "run_times": {"this_property": ["r²SCAN relaxation in a fixed cell for the elastic constants, 5 runs (23 atoms, 72 k-points): from 9 s (2 steps) to 27 s (6 steps) on 16 vCPUs (AMD EPYC), summing to 1.8 min."]}}